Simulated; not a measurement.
{"material": "amorphous SiO₂/largely crystalline HfO₂ with an oxide layer of 50% Al and 50% Mg, at 3.6×10¹⁴ cations/cm²", "family": "thinner and thicker dipole layers between amorphous silica and largely crystalline hafnia", "design": {"dopant": "Mg", "codopant": "Al", "share": 50, "cations": 4}, "added_cations_1e14_per_cm2": {"Al": 1.81, "Mg": 1.81}, "method": "Learned potentials made this structure. NEP89 quenched the two films, and PET-MAD relaxed them, and then, with every mass set to 25 u, melted the middle of the stack at 5000 K, held it at 3200 K for 4.5 ps, cooled it to 1400 K in 9 ps and then to 100 K, and relaxed it. r²SCAN at 500 eV (PAW, Γ point, dipole correction) then relaxed it for up to 12 steps, towards 0.12 eV/Å. Atoms tagged 0 stayed where the potentials put them, and those tagged 2 moved as one body. The undoped stacks' and crystalline oxides' values were calculated beforehand in the DFT code, with the same PAW files. A threshold shift is the vacuum step of a blank, which is the same stack with a layer of HfO₂, less this stack's. The blank's layer has as many cations as this one. What HSE06 adds to the blank is taken from a blank with eight. No cell was tested for whether bonds still join the silica to the hafnia.", "check_against_measurements": "At this dose the method failed its check. With La, Al and Y, mean shifts from the blank were 0.165 V off, where predicting no shift gives 0.166, though the three came out in the measured order. From the stack with no layer, which wasn't the check's zero, they were 0.05 V off. The measured values were interpolated or scaled from other doses, and the other elements and quantities are unchecked at this one. Measured with Al alone, in other stacks: +40 mV for each 10¹⁴/cm² (Suarez-Segovia et al., IEEE Electron Device Letters), and +0.12 V for 0.56 nm of its oxide (Zheng et al., IEEE Transactions on Electron Devices, 2022). Measured with Mg alone, in other stacks: −0.2 V (Ritzenthaler et al., ICICDT 2015) and −0.5 V (Sato et al., VLSI Symposium 2008), both at unknown doses.", "limits": "There is no silicon channel, gate metal or fixed charge, and the layer was put at the interface by hand. The potentials have no explicit long-range electrostatics. PET-MAD's energies favour large dipoles more than r²SCAN's do, so it probably exaggerates differences between layers. The slab's free faces can set its gap. The melt's height is fixed by an assumed volume for each oxide, which the added thickness mostly repeats.", "note": "This is one small glass. Its step scatters from glass to glass by 0.6 to 1.2 V, depending on the layer, so only the mean of many is a prediction. A state's shares are as the DFT code divides it among the atoms, and another division would give other shares.", "zero_of_the_shifts": "The blank only adds HfO₂ to HfO₂, which should shift nothing, yet its vacuum step lies 0.21 ± 0.05 V from that of the stack with no layer, for an unknown cause. So the zero of these shifts is unsure by about that much, and those from the blank were mostly more negative than the measured ones. This layer's mean shift is negative from the blank and positive from the stack with no layer, so the calculation doesn't show which way it moves a threshold.", "threshold_shift_of_all_cells_V": {"mean": -0.054, "standard_error": 0.075, "cells": 126, "mean_from_the_stack_with_no_layer": 0.156}, "r2SCAN": {"vacuum_step_hafnia_less_silica_eV": -0.872, "slab_gap_eV": 3.713, "highest_filled_state_shares": {"O": 0.94, "Si": 0.01, "Hf": 0.01, "Al": 0.02, "Mg": 0.02}, "lowest_empty_state_shares": {"O": 0.39, "Si": 0.0, "Hf": 0.61, "Al": 0.0, "Mg": 0.0}, "threshold_shift_V": -0.915, "largest_force_left_eV_per_angstrom": 0.078, "dopants": {"Al": {"effective_coordination_number": 3.8, "oxygen_bond_angstrom": 1.784, "share_of_its_oxygens_on_Si": 0.75, "share_of_its_oxygens_on_Hf": 0.25}, "Mg": {"effective_coordination_number": 3.32, "oxygen_bond_angstrom": 1.962, "share_of_its_oxygens_on_Si": 0.88, "share_of_its_oxygens_on_Hf": 0.12}}, "Si_O_Si_bridges": 40, "oxygens_on_one_Si": 17, "O_O_bonds": 0}, "structure_from_the_learned_potentials": {"cell_angstrom": [10.5, 10.5, 28.0], "elements": "O O O O O Si Si O Si Si Si Si O O O O O O Si O O O Si O Si Si O Si Si O O O O O O Si O O O O Si O O O O Si Si Si O O O Si Si Si O O O O O O O Si O O O Si O O Si Si O O Hf O O O Hf Hf O O O O Hf O O Hf O O Hf O Hf O O O Hf O O O O O Hf Hf O O O O O O O Hf O O O O O O O Hf Hf Hf Hf O O O O O Hf O O Hf Hf O O Hf Hf O O Hf Hf O Hf Hf O O Al O Mg O Mg O O O Al", "tags": "000111011101001011000011101100111010001100010100101011000010011110001111122112112121112111222211122221122222211211121122211122222212112112111221111111111", "positions_angstrom": [[0.65, 7.372, 8.909], [7.923, 1.244, 9.138], [8.606, 9.774, 6.125], [2.788, 10.146, 11.171], [3.335, 3.061, 15.131], [7.797, 6.796, 10.329], [7.054, 9.508, 6.567], [6.667, 7.458, 11.227], [7.876, 2.833, 9.471], [5.752, 7.812, 12.543], [3.577, 5.791, 7.5], [3.644, 4.128, 12.813], [9.646, 9.429, 8.432], [1.666, 3.479, 5.573], [9.087, 7.822, 10.505], [0.365, 2.667, 7.671], [10.348, 3.971, 12.437], [1.815, 6.313, 11.326], [6.63, 6.561, 7.303], [2.725, 1.775, 7.194], [2.504, 6.864, 6.9], [7.392, 6.573, 8.747], [1.061, 3.089, 11.776], [0.804, 1.495, 11.506], [6.566, 3.212, 13.608], [6.426, 0.661, 8.875], [5.715, 0.595, 10.32], [8.849, 4.176, 11.858], [10.016, 9.482, 6.864], [9.395, 3.806, 5.8], [8.885, 3.036, 10.69], [8.447, 5.483, 10.99], [2.266, 3.185, 12.864], [0.58, 0.2, 6.681], [5.171, 3.991, 13.305], [1.262, 1.297, 7.684], [8.175, 3.65, 8.113], [7.003, 2.709, 5.874], [6.374, 3.107, 10.145], [3.784, 4.627, 11.268], [0.353, 3.848, 6.524], [1.536, 0.612, 9.113], [5.041, 6.431, 7.591], [4.27, 1.975, 11.817], [3.737, 4.37, 6.754], [6.318, 7.91, 17.631], [5.783, 1.675, 6.183], [3.136, 2.977, 6.189], [1.537, 8.235, 13.066], [4.432, 2.27, 5.456], [2.941, 5.386, 13.701], [7.929, 3.869, 6.526], [2.468, 5.136, 10.446], [1.396, 0.239, 10.669], [6.676, 9.743, 8.14], [6.801, 7.912, 6.398], [5.627, 1.62, 7.817], [6.175, 0.134, 5.741], [4.288, 7.316, 12.167], [0.434, 5.36, 7.141], [0.163, 8.031, 6.448], [10.229, 8.507, 9.594], [0.358, 9.444, 10.774], [5.566, 9.436, 12.752], [6.999, 9.277, 18.48], [0.928, 6.899, 7.354], [2.892, 5.455, 8.931], [7.207, 5.324, 6.416], [5.755, 2.005, 11.193], [2.115, 8.938, 14.457], [1.47, 3.827, 10.388], [3.35, 6.104, 18.893], [10.216, 2.624, 17.046], [1.579, 0.128, 20.531], [10.324, 8.233, 22.541], [6.849, 6.786, 18.819], [4.012, 0.115, 12.583], [3.326, 1.544, 21.015], [10.288, 1.291, 18.912], [8.54, 1.371, 16.907], [6.828, 0.175, 22.486], [3.277, 7.866, 14.745], [10.324, 6.793, 21.018], [6.652, 1.932, 12.55], [8.538, 3.864, 16.757], [8.663, 5.343, 18.143], [5.075, 7.908, 20.728], [9.968, 9.405, 17.902], [1.394, 10.416, 18.391], [5.154, 1.051, 16.769], [5.076, 9.381, 22.116], [8.587, 5.379, 20.532], [3.326, 0.175, 22.488], [8.573, 7.905, 20.73], [3.409, 2.15, 16.831], [2.822, 10.38, 14.114], [4.826, 3.481, 17.546], [6.822, 8.234, 22.544], [5.075, 2.659, 20.724], [6.827, 5.424, 22.487], [5.076, 4.13, 22.115], [1.903, 4.422, 15.304], [8.877, 6.706, 16.554], [10.329, 5.424, 22.491], [3.326, 5.426, 22.489], [3.327, 8.235, 22.542], [8.587, 0.128, 20.532], [1.578, 5.378, 20.532], [10.328, 0.173, 22.489], [0.257, 7.823, 16.886], [0.321, 3.36, 15.311], [8.576, 2.656, 20.729], [1.337, 6.074, 16.479], [3.32, 0.919, 18.782], [6.775, 1.356, 18.866], [1.575, 7.906, 20.731], [6.335, 7.171, 13.937], [1.523, 5.359, 18.419], [3.324, 6.795, 21.017], [6.823, 6.795, 21.018], [1.576, 9.38, 22.117], [6.892, 8.342, 16.14], [10.33, 4.098, 18.461], [0.854, 9.025, 15.431], [5.081, 0.132, 20.531], [10.328, 2.984, 22.539], [8.576, 9.379, 22.117], [6.824, 2.985, 22.541], [1.579, 2.656, 20.728], [1.578, 4.13, 22.116], [5.183, 10.454, 18.411], [3.328, 2.984, 22.541], [1.49, 1.238, 16.882], [5.177, 5.246, 18.389], [6.825, 1.546, 21.016], [10.384, 6.636, 18.797], [2.181, 3.793, 17.329], [8.579, 4.13, 22.116], [6.833, 2.697, 17.106], [1.849, 8.606, 17.914], [8.527, 0.099, 18.445], [10.327, 1.543, 21.015], [5.077, 5.38, 20.53], [5.53, 6.416, 16.854], [7.899, 7.383, 15.026], [9.089, 7.706, 13.881], [5.015, 7.633, 15.417], [6.608, 2.812, 15.132], [10.202, 8.083, 12.473], [7.823, 4.114, 13.093], [4.82, 8.654, 17.678], [6.965, 4.222, 18.565], [2.73, 6.932, 12.756]]}, "structure_after_r2SCAN": {"cell_angstrom": [10.5, 10.5, 28.0], "elements": "O O O O O Si Si O Si Si Si Si O O O O O O Si O O O Si O Si Si O Si Si O O O O O O Si O O O O Si O O O O Si Si Si O O O Si Si Si O O O O O O O Si O O O Si O O Si Si O O Hf O O O Hf Hf O O O O Hf O O Hf O O Hf O Hf O O O Hf O O O O O Hf Hf O O O O O O O Hf O O O O O O O Hf Hf Hf Hf O O O O O Hf O O Hf Hf O O Hf Hf O O Hf Hf O Hf Hf O O Al O Mg O Mg O O O Al", "tags": "000111011101001011000011101100111010001100010100101011000010011110001111122112112121112111222211122221122222211211121122211122222212112112111221111111111", "positions_angstrom": [[0.65, 7.372, 8.909], [7.923, 1.244, 9.138], [8.606, 9.774, 6.125], [2.84, 10.13, 11.126], [3.423, 3.026, 15.091], [7.832, 6.779, 10.319], [7.054, 9.508, 6.567], [6.702, 7.414, 11.221], [7.891, 2.832, 9.47], [5.799, 7.785, 12.531], [3.577, 5.791, 7.5], [3.712, 4.1, 12.795], [9.646, 9.429, 8.432], [1.666, 3.479, 5.573], [9.098, 7.828, 10.498], [0.365, 2.667, 7.671], [10.401, 3.951, 12.41], [1.859, 6.264, 11.338], [6.63, 6.561, 7.303], [2.725, 1.775, 7.194], [2.504, 6.864, 6.9], [7.392, 6.573, 8.747], [1.114, 3.063, 11.77], [0.852, 1.465, 11.526], [6.635, 3.206, 13.587], [6.426, 0.661, 8.875], [5.727, 0.603, 10.327], [8.91, 4.168, 11.829], [10.016, 9.482, 6.864], [9.395, 3.806, 5.8], [8.925, 3.023, 10.668], [8.516, 5.468, 10.946], [2.31, 3.19, 12.856], [0.58, 0.2, 6.681], [5.245, 3.986, 13.279], [1.262, 1.297, 7.684], [8.175, 3.65, 8.113], [7.003, 2.709, 5.874], [6.394, 3.116, 10.146], [3.842, 4.596, 11.247], [0.353, 3.848, 6.524], [1.536, 0.612, 9.113], [5.041, 6.431, 7.591], [4.299, 1.978, 11.829], [3.737, 4.37, 6.754], [6.416, 7.885, 17.594], [5.783, 1.675, 6.183], [3.136, 2.977, 6.189], [1.594, 8.227, 13.023], [4.432, 2.27, 5.456], [3.034, 5.369, 13.687], [7.929, 3.869, 6.526], [2.512, 5.101, 10.448], [1.434, 0.223, 10.665], [6.676, 9.743, 8.14], [6.801, 7.912, 6.398], [5.627, 1.62, 7.817], [6.175, 0.134, 5.741], [4.33, 7.319, 12.136], [0.434, 5.36, 7.141], [0.163, 8.031, 6.448], [10.238, 8.512, 9.591], [0.385, 9.437, 10.771], [5.644, 9.414, 12.729], [7.096, 9.251, 18.433], [0.928, 6.899, 7.354], [2.892, 5.455, 8.931], [7.207, 5.324, 6.416], [5.783, 2.018, 11.197], [2.176, 8.927, 14.407], [1.533, 3.776, 10.373], [3.453, 6.083, 18.848], [10.299, 2.598, 17.014], [1.683, 0.09, 20.489], [10.427, 8.195, 22.499], [6.948, 6.762, 18.777], [4.087, 0.079, 12.526], [3.43, 1.506, 20.973], [10.377, 1.273, 18.864], [8.628, 1.346, 16.866], [6.932, 0.136, 22.444], [3.341, 7.855, 14.689], [10.428, 6.755, 20.976], [6.704, 1.92, 12.534], [8.633, 3.844, 16.728], [8.756, 5.323, 18.113], [5.179, 7.869, 20.686], [10.056, 9.386, 17.856], [1.486, 10.398, 18.349], [5.246, 1.02, 16.728], [5.18, 9.343, 22.074], [8.691, 5.341, 20.49], [3.43, 0.137, 22.446], [8.676, 7.867, 20.688], [3.508, 2.131, 16.795], [2.892, 10.363, 14.05], [4.924, 3.467, 17.503], [6.926, 8.195, 22.502], [5.179, 2.621, 20.682], [6.931, 5.386, 22.445], [5.18, 4.092, 22.073], [1.988, 4.389, 15.278], [8.945, 6.683, 16.515], [10.432, 5.386, 22.449], [3.43, 5.388, 22.447], [3.43, 8.197, 22.5], [8.691, 0.089, 20.49], [1.682, 5.34, 20.49], [10.432, 0.135, 22.447], [0.332, 7.804, 16.836], [0.415, 3.332, 15.286], [8.68, 2.618, 20.687], [1.418, 6.055, 16.437], [3.418, 0.9, 18.739], [6.87, 1.326, 18.824], [1.679, 7.868, 20.689], [6.387, 7.142, 13.917], [1.624, 5.342, 18.374], [3.428, 6.757, 20.975], [6.927, 6.756, 20.976], [1.68, 9.342, 22.075], [6.977, 8.325, 16.101], [10.433, 4.084, 18.412], [0.916, 9.012, 15.378], [5.184, 0.094, 20.489], [10.432, 2.945, 22.497], [8.68, 9.341, 22.075], [6.928, 2.947, 22.498], [1.682, 2.618, 20.686], [1.682, 4.091, 22.074], [5.277, 10.43, 18.372], [3.432, 2.946, 22.499], [1.588, 1.214, 16.841], [5.272, 5.222, 18.355], [6.929, 1.508, 20.974], [10.481, 6.617, 18.752], [2.291, 3.774, 17.299], [8.683, 4.092, 22.074], [6.928, 2.68, 17.08], [1.932, 8.593, 17.847], [8.621, 0.074, 18.404], [10.431, 1.505, 20.973], [5.181, 5.342, 20.488], [5.625, 6.389, 16.815], [7.96, 7.352, 14.997], [9.152, 7.655, 13.853], [5.074, 7.63, 15.406], [6.695, 2.811, 15.107], [10.245, 8.113, 12.46], [7.883, 4.112, 13.061], [4.915, 8.629, 17.638], [7.061, 4.201, 18.534], [2.788, 6.911, 12.746]]}, "run_times": ["melt and quench of 2 cells with the learned potential PET-MAD, 64 runs (153 atoms): 1,910 to 5,342 s each on 4 vCPUs (AMD EPYC, Intel Xeon).", "r²SCAN relaxation, 128 runs (153 atoms): 105 to 599 s each on 16 vCPUs (AMD EPYC, Intel Xeon).", "HSE06 single point, 3 runs (153 atoms): 315 to 392 s each on 16 vCPUs (AMD EPYC)."]}